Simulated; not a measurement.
{"formula": "SrCa2PbBr8", "space_group": "P2/m", "property": "effective masses", "method": {"name": "r²SCAN+rVV10 without spin–orbit coupling or phonons, as the bare bands' conductivity masses, averaged over each edge's carriers at 300 K", "program": "The DFT code and BoltzTraP2 26.3.1", "known_error": "Without spin–orbit coupling, masses in compounds of Tl, Pb, Bi, Po or At can be far off, and in our tests on two lead chalcogenides were about four times the measured ones or more."}, "notes": ["A carrier's mass is the harmonic mean over directions.", "The distance to the next band is the least at one k-point, among the states within 0.1 eV of the edge.", "Spin–orbit coupling on its heavy atoms can change the masses markedly.", "Coordinates of k are in the reciprocal axes of the conventional cell.", "The remaining notes are on the crystal's structure and ground state.", "Without spin–orbit coupling, the gap in r²SCAN+rVV10 of a halide of Tl or Pb is typically about 10% too narrow.", "With spin–orbit coupling a gap in r²SCAN+rVV10 is usually too narrow, so it needn't be nearer the real one than the gap without."], "values": {"electron_mass_mₑ": 1.1, "electron_masses_by_direction_mₑ": {"along [101]": 0.36, "at 3° from [10−1]": 17, "along b": 21}, "electron_density_of_states_mass_mₑ": 5.7, "effective_density_of_conduction_states_at_300_K_per_cm3": 3.4e+20, "conduction_bottom_at": "zone-boundary point k = (0, 0, 0.5)", "distance_to_the_next_conduction_band_eV": 0.04, "hole_mass_mₑ": 1.2, "hole_masses_by_direction_mₑ": {"at 16° from [101]": 0.66, "along b": 1.5, "at 19° from [10−1]": 2.8}, "hole_density_of_states_mass_mₑ": 1.3, "effective_density_of_valence_states_at_300_K_per_cm3": 3.6e+19, "valence_top_at": "zone-boundary point k = (0.5, 0.5, 0)", "distance_to_the_next_valence_band_eV": 0.48}, "structure": {"cell": {"a": 6.648, "b": 8.827, "c": 7.019, "beta": 89.93}, "sites": [["Sr", "1a", 0, 0, 0], ["Ca", "2l", 0.5, 0.2506, 0.5], ["Pb", "1b", 0, 0.5, 0], ["Br", "2m", 0.2618, 0, 0.3551], ["Br", "2n", 0.2593, 0.5, 0.3555], ["Br", "4o", 0.2587, 0.2507, 0.8418]], "relaxed_in": "r²SCAN+rVV10", "starting_structure": "a calculated one from the Alexandria database"}, "ground_state": {"method": "r²SCAN+rVV10", "program": "dft", "energy_above_hull_meV_per_atom": 32, "magnetic_order": "none"}, "run_times": {"this_property": ["r²SCAN+rVV10 single point with band energies, 6 runs (12 atoms, 24 k-points): from 6 s (bands at 22 k-points) to 60 s (bands at 320 k-points) on 16 vCPUs, summing to 2.9 min.", "BoltzTraP2, band interpolation and Boltzmann transport (12 atoms, 4 bands, 588 irreducible k-points): 21 s on 4 vCPUs (AMD EPYC).", "Together these used 48 vCPU-minutes."]}}